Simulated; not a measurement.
{"material": "amorphous SiO₂/largely crystalline HfO₂ with an oxide layer of 75% Sn and 25% Tc", "family": "dipole layers between amorphous silica and largely crystalline hafnia", "design": {"dopant": "Tc", "codopant": "Sn", "share": 75}, "added_cations_1e14_per_cm2": {"Sn": 5.44, "Tc": 1.81}, "method": "Learned potentials made this structure. NEP89 quenched the two films, and PET-MAD relaxed them, and then, with every mass set to 25 u, melted the middle of the stack at 5000 K, held it at 3200 K for 4.5 ps, cooled it to 1400 K in 9 ps and then to 100 K, and relaxed it. r²SCAN at 500 eV (PAW, Γ point, dipole correction) then relaxed it for up to 12 steps, towards 0.12 eV/Å. Atoms tagged 0 stayed where the potentials put them, and those tagged 2 moved as one body. The undoped stacks' and crystalline oxides' values were calculated beforehand in the DFT code, with the same PAW files. A threshold shift is the vacuum step of a blank, which is the same stack with a layer of HfO₂, less this stack's. In trials with Tc alone, no chain of bonds joined the silica to the hafnia in 8 of 11 cells. The shift of such a cell is that of two separate faces with the oxide between them, and not of a bonded gate stack.", "check_against_measurements": "This method missed its check: for six elements, differences between mean shifts were 0.32 V off, where 0.25 was allowed and predicting no change gives 0.44. That supports a large change's direction, and not its size. The other quantities are unchecked. No measured shift was compared for Sn. No measured shift was compared for Tc.", "limits": "There is no silicon channel, gate metal or fixed charge, and the layer was put at the interface by hand. The potentials have no explicit long-range electrostatics. PET-MAD's energies favour large dipoles more than r²SCAN's do, so it probably exaggerates differences between layers. The slab's free faces can set its gap. The melt's height is fixed by an assumed volume for each oxide, which the added thickness mostly repeats.", "note": "This is one small glass. Its step scatters from glass to glass by 0.6 to 1.2 V, depending on the layer, so only the mean of many is a prediction. A state's shares are as the DFT code divides it among the atoms, and another division would give other shares.", "zero_of_the_shifts": "The blank only adds HfO₂ to HfO₂, which should shift nothing, yet its vacuum step lies 0.26 ± 0.05 V from that of the stack with no layer, for an unknown cause. So the zero of these shifts is unsure by about that much, and those from the blank were mostly more negative than the measured ones.", "threshold_shift_of_all_cells_V": {"mean": 0.016, "standard_error": 0.079, "cells": 110, "mean_from_the_stack_with_no_layer": 0.303}, "r2SCAN": {"vacuum_step_hafnia_less_silica_eV": -1.839, "slab_gap_eV": 2.012, "highest_filled_state_shares": {"O": 0.96, "Si": 0.0, "Hf": 0.04, "Sn": 0.0, "Tc": 0.0}, "lowest_empty_state_shares": {"O": 0.49, "Si": 0.0, "Hf": 0.02, "Sn": 0.0, "Tc": 0.49}, "threshold_shift_V": -0.022, "largest_force_left_eV_per_angstrom": 0.092, "dopants": {"Sn": {"effective_coordination_number": 5.13, "oxygen_bond_angstrom": 2.024, "share_of_its_oxygens_on_Si": 0.32, "share_of_its_oxygens_on_Hf": 0.75}, "Tc": {"effective_coordination_number": 3.82, "oxygen_bond_angstrom": 1.708, "share_of_its_oxygens_on_Si": 0.0, "share_of_its_oxygens_on_Hf": 0.5}}, "Si_O_Si_bridges": 42, "oxygens_on_one_Si": 12, "O_O_bonds": 0}, "structure_from_the_learned_potentials": {"cell_angstrom": [10.5, 10.5, 30.0], "elements": "O O O O Si O Si O O O O O Si O O Si Si Si O Si Si O O O Si O Si O O Si O O O Si O O O O O Si Si O O Si O O O O O Si Si O O O O O O Si Si O Si O O O Si Si O O Si O O Si O Hf Hf O O O O O O O O O O O O Hf O O Hf Hf O O O Hf Hf O O Hf O Hf Hf O Hf Hf Hf Hf O O Hf O Hf O O O O O O O O O O Hf O O O O Hf Hf Hf Hf O O O O Hf O Hf O O Hf O O O O Sn O O Sn O Tc O Sn O Tc Sn Sn O O O O Sn O O O O O O O O", "tags": "010011110010000101000110111100010010000011101100100010111111000110101101212112222211122112221222111211121121112222121111211121222112122222212111111111111111111111111111111", "positions_angstrom": [[7.958, 3.794, 7.591], [6.23, 8.729, 9.988], [5.118, 6.359, 5.291], [9.864, 5.05, 6.04], [2.889, 9.683, 9.493], [0.769, 2.805, 9.718], [3.387, 3.904, 11.192], [7.254, 10.015, 12.051], [9.252, 0.925, 7.742], [0.346, 1.408, 5.609], [4.908, 4.39, 11.417], [6.62, 9.999, 7.604], [1.799, 3.466, 8.553], [5.679, 4.941, 7.379], [5.818, 0.955, 5.432], [10.361, 7.504, 12.127], [1.825, 1.175, 6.286], [6.127, 8.92, 11.605], [1.164, 7.209, 6.497], [4.845, 2.131, 5.982], [5.746, 4.946, 5.747], [6.537, 3.649, 9.626], [6.524, 2.236, 11.742], [1.703, 10.051, 6.292], [0.958, 1.312, 10.348], [4.796, 9.565, 12.172], [7.642, 6.458, 11.641], [7.38, 4.869, 11.853], [5.318, 7.782, 7.62], [0.31, 5.913, 7.071], [3.46, 8.271, 5.946], [3.238, 2.592, 12.121], [8.858, 8.914, 8.771], [5.643, 9.071, 8.554], [2.684, 8.694, 10.743], [2.117, 8.838, 8.371], [7.311, 4.863, 5.282], [4.976, 3.59, 5.23], [1.847, 2.175, 7.574], [2.095, 8.552, 6.772], [9.282, 7.438, 9.352], [0.398, 8.973, 12.585], [7.765, 0.751, 9.869], [9.296, 1.217, 6.112], [8.862, 7.054, 12.537], [3.072, 3.806, 9.556], [4.357, 10.012, 8.871], [9.771, 6.56, 8.097], [8.027, 6.688, 10.068], [6.4, 3.652, 8.063], [5.002, 7.804, 6.02], [8.697, 2.614, 5.536], [10.442, 7.477, 10.498], [8.28, 0.032, 5.563], [10.287, 0.241, 9.994], [5.989, 1.252, 17.19], [2.494, 5.05, 11.899], [8.98, 0.036, 9.053], [7.571, 1.012, 11.472], [0.774, 6.486, 12.96], [6.719, 10.214, 5.967], [3.318, 1.574, 5.709], [5.481, 2.404, 7.492], [8.9, 1.475, 12.23], [7.232, 2.353, 17.295], [8.514, 4.124, 6.094], [2.324, 0.663, 9.776], [6.064, 8.851, 5.342], [6.366, 3.766, 11.209], [6.396, 7.393, 12.103], [1.253, 4.799, 7.804], [2.252, 5.909, 13.246], [6.297, 2.466, 22.946], [8.794, 9.488, 20.643], [7.762, 2.463, 24.339], [8.472, 5.919, 16.752], [4.882, 4.294, 21.076], [1.044, 5.966, 22.949], [1.045, 9.47, 22.946], [1.047, 2.469, 22.956], [9.02, 9.479, 22.748], [3.808, 7.72, 24.705], [2.779, 1.814, 18.642], [0.018, 2.556, 19.275], [2.336, 5.078, 14.653], [6.614, 4.211, 24.768], [3.771, 9.48, 22.749], [1.006, 0.589, 19.24], [0.512, 1.824, 14.398], [3.807, 4.218, 24.716], [5.184, 7.714, 23.239], [7.767, 5.963, 24.338], [7.652, 0.772, 20.951], [1.37, 7.718, 24.758], [9.023, 2.467, 22.757], [5.178, 0.716, 23.238], [2.498, 5.579, 16.613], [10.092, 6.088, 19.133], [5.17, 2.472, 19.292], [10.428, 0.719, 23.241], [0.61, 4.368, 17.152], [6.21, 7.818, 19.44], [3.516, 9.46, 20.633], [6.62, 7.714, 24.764], [3.539, 5.962, 20.612], [4.113, 2.316, 17.242], [7.767, 9.468, 24.335], [3.588, 2.355, 20.605], [4.905, 0.699, 21.107], [2.164, 9.339, 19.073], [2.517, 5.966, 24.335], [6.294, 9.465, 22.949], [2.515, 2.467, 24.343], [9.054, 4.218, 24.712], [3.685, 4.231, 17.295], [1.363, 0.716, 24.767], [8.394, 2.353, 16.182], [10.183, 0.68, 21.005], [9.329, 10.196, 14.764], [3.62, 7.213, 16.342], [9.054, 0.715, 24.713], [7.623, 7.77, 20.948], [2.436, 4.135, 20.418], [6.099, 4.47, 19.306], [6.611, 0.716, 24.764], [10.134, 7.691, 21.132], [3.805, 0.719, 24.712], [1.366, 4.22, 24.77], [10.432, 7.719, 23.236], [8.913, 2.407, 20.608], [8.706, 6.002, 20.666], [10.431, 4.215, 23.244], [4.904, 9.547, 19.159], [9.021, 5.969, 22.752], [9.059, 7.72, 24.705], [3.774, 5.964, 22.752], [2.516, 9.471, 24.333], [3.772, 2.471, 22.757], [5.179, 4.212, 23.243], [10.137, 4.312, 21.105], [6.295, 5.962, 22.953], [2.452, 1.778, 13.752], [2.384, 7.616, 20.905], [2.379, 0.724, 20.868], [2.532, 10.344, 13.856], [5.944, 6.232, 14.968], [0.907, 7.753, 19.486], [7.422, 9.489, 19.095], [3.254, 7.18, 13.417], [10.177, 0.278, 13.078], [1.076, 1.227, 11.974], [5.301, 7.534, 15.803], [4.907, 7.735, 21.083], [0.772, 4.41, 19.337], [3.438, 2.068, 15.438], [9.961, 5.457, 16.169], [6.246, 0.624, 19.442], [3.005, 8.945, 12.63], [7.335, 6.097, 19.148], [2.072, 6.128, 18.715], [0.649, 0.711, 17.297], [9.733, 4.827, 14.648], [9.919, 1.136, 15.94], [6.486, 3.782, 17.418], [6.227, 7.78, 17.24], [5.383, 8.917, 14.862], [10.166, 9.346, 19.144], [4.845, 6.093, 19.117], [7.662, 4.076, 20.568], [0.57, 6.801, 16.129], [7.862, 1.939, 18.758]]}, "structure_after_r2SCAN": {"cell_angstrom": [10.5, 10.5, 30.0], "elements": "O O O O Si O Si O O O O O Si O O Si Si Si O Si Si O O O Si O Si O O Si O O O Si O O O O O Si Si O O Si O O O O O Si Si O O O O O O Si Si O Si O O O Si Si O O Si O O Si O Hf Hf O O O O O O O O O O O O Hf O O Hf Hf O O O Hf Hf O O Hf O Hf Hf O Hf Hf Hf Hf O O Hf O Hf O O O O O O O O O O Hf O O O O Hf Hf Hf Hf O O O O Hf O Hf O O Hf O O O O Sn O O Sn O Tc O Sn O Tc Sn Sn O O O O Sn O O O O O O O O", "tags": "010011110010000101000110111100010010000011101100100010111111000110101101212112222211122112221222111211121121112222121111211121222112122222212111111111111111111111111111111", "positions_angstrom": [[7.958, 3.794, 7.591], [6.245, 8.738, 9.983], [5.118, 6.359, 5.291], [9.864, 5.05, 6.04], [2.886, 9.694, 9.483], [0.768, 2.809, 9.715], [3.384, 3.95, 11.171], [7.273, 10.022, 12.042], [9.252, 0.925, 7.742], [0.346, 1.408, 5.609], [4.908, 4.402, 11.416], [6.62, 9.999, 7.604], [1.799, 3.466, 8.553], [5.679, 4.941, 7.379], [5.818, 0.955, 5.432], [10.335, 7.53, 12.118], [1.825, 1.175, 6.286], [6.139, 8.93, 11.593], [1.164, 7.209, 6.497], [4.845, 2.131, 5.982], [5.746, 4.946, 5.747], [6.538, 3.656, 9.627], [6.499, 2.239, 11.738], [1.703, 10.051, 6.292], [0.953, 1.311, 10.328], [4.812, 9.596, 12.149], [7.63, 6.463, 11.635], [7.372, 4.875, 11.859], [5.318, 7.782, 7.62], [0.31, 5.913, 7.071], [3.46, 8.271, 5.946], [3.182, 2.65, 12.102], [8.858, 8.914, 8.771], [5.643, 9.071, 8.554], [2.657, 8.729, 10.751], [2.117, 8.838, 8.371], [7.311, 4.863, 5.282], [4.976, 3.59, 5.23], [1.847, 2.175, 7.574], [2.095, 8.552, 6.772], [9.275, 7.439, 9.345], [0.352, 8.994, 12.61], [7.751, 0.754, 9.854], [9.296, 1.217, 6.112], [8.845, 7.061, 12.537], [3.069, 3.826, 9.546], [4.357, 10.012, 8.871], [9.771, 6.56, 8.097], [8.022, 6.69, 10.066], [6.4, 3.652, 8.063], [5.002, 7.804, 6.02], [8.697, 2.614, 5.536], [10.424, 7.51, 10.496], [8.28, 0.032, 5.563], [10.275, 0.244, 9.994], [5.874, 1.263, 17.155], [2.522, 5.129, 11.859], [8.97, 0.034, 9.045], [7.553, 1.027, 11.45], [0.759, 6.509, 12.93], [6.719, 10.214, 5.967], [3.318, 1.574, 5.709], [5.481, 2.404, 7.492], [8.883, 1.515, 12.191], [7.086, 2.4, 17.219], [8.514, 4.124, 6.094], [2.322, 0.676, 9.754], [6.064, 8.851, 5.342], [6.362, 3.773, 11.205], [6.389, 7.406, 12.1], [1.253, 4.799, 7.804], [2.244, 5.966, 13.206], [6.119, 2.547, 22.86], [8.638, 9.571, 20.561], [7.583, 2.545, 24.252], [8.358, 5.762, 16.615], [4.723, 4.392, 20.979], [0.865, 6.047, 22.863], [0.866, 9.552, 22.859], [0.868, 2.55, 22.869], [8.841, 9.56, 22.662], [3.63, 7.801, 24.618], [2.665, 1.886, 18.562], [-0.129, 2.64, 19.198], [2.299, 5.138, 14.616], [6.436, 4.293, 24.682], [3.593, 9.562, 22.663], [0.858, 0.675, 19.157], [0.442, 1.85, 14.362], [3.628, 4.299, 24.629], [5.006, 7.796, 23.153], [7.588, 6.044, 24.251], [7.485, 0.86, 20.869], [1.191, 7.8, 24.671], [8.844, 2.548, 22.67], [5.0, 0.798, 23.152], [2.406, 5.655, 16.56], [9.938, 6.152, 19.042], [5.046, 2.547, 19.25], [10.25, 0.8, 23.154], [0.517, 4.373, 17.06], [6.062, 7.888, 19.366], [3.356, 9.535, 20.548], [6.441, 7.795, 24.678], [3.388, 6.049, 20.526], [4.026, 2.412, 17.18], [7.588, 9.549, 24.248], [3.43, 2.43, 20.521], [4.738, 0.766, 21.017], [2.008, 9.416, 18.993], [2.338, 6.047, 24.248], [6.115, 9.547, 22.863], [2.336, 2.549, 24.257], [8.876, 4.299, 24.626], [3.541, 4.315, 17.287], [1.184, 0.797, 24.681], [8.269, 2.431, 16.127], [10.014, 0.761, 20.91], [9.221, 10.254, 14.703], [3.559, 7.278, 16.311], [8.875, 0.797, 24.627], [7.468, 7.844, 20.856], [2.28, 4.219, 20.323], [5.943, 4.545, 19.216], [6.433, 0.798, 24.677], [9.972, 7.769, 21.035], [3.626, 0.8, 24.625], [1.187, 4.301, 24.683], [10.253, 7.8, 23.15], [8.749, 2.491, 20.525], [8.546, 6.072, 20.575], [10.252, 4.297, 23.157], [4.752, 9.608, 19.081], [8.843, 6.05, 22.666], [8.88, 7.801, 24.619], [3.595, 6.045, 22.666], [2.337, 9.552, 24.247], [3.593, 2.552, 22.671], [5.0, 4.294, 23.157], [9.978, 4.396, 21.014], [6.117, 6.043, 22.866], [2.384, 1.831, 13.711], [2.215, 7.689, 20.819], [2.218, 0.807, 20.783], [2.545, 10.404, 13.844], [5.874, 6.374, 14.873], [0.747, 7.834, 19.398], [7.268, 9.572, 19.026], [3.232, 7.244, 13.413], [10.134, 0.298, 13.031], [1.069, 1.218, 11.954], [5.219, 7.642, 15.741], [4.739, 7.808, 20.996], [0.617, 4.488, 19.256], [3.373, 2.179, 15.382], [9.881, 5.418, 16.038], [6.088, 0.693, 19.361], [3.021, 9.007, 12.619], [7.186, 6.161, 19.054], [1.914, 6.217, 18.622], [0.518, 0.799, 17.217], [9.713, 4.755, 14.523], [9.786, 1.206, 15.86], [6.243, 3.787, 17.305], [6.163, 7.878, 17.164], [5.262, 9.048, 14.834], [10.017, 9.43, 19.061], [4.694, 6.179, 19.026], [7.501, 4.156, 20.483], [0.419, 6.817, 16.012], [7.721, 2.047, 18.689]]}, "run_times": ["melt and quench of 2 cells with the learned potential PET-MAD, 64 runs (171 atoms): 4,347 to 7,940 s each on 4 vCPUs (AMD EPYC).", "r²SCAN relaxation, 126 runs (171 atoms): 133 to 1,594 s each on 16 vCPUs (AMD EPYC, Intel Xeon).", "HSE06 single point, 4 runs (171 atoms): 742 to 1,314 s each on 16 vCPUs (AMD EPYC)."]}